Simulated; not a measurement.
{"property": "adsorption energy", "adsorbate": "tBuNH2", "adsorbate_name": "tert-butylamine", "adsorbate_formula": "C4H11N", "surface": "Ru(0001), with a quarter layer of O in hcp hollows (2×2)", "series": ["Adsorption of ammonia and the primary amines, RNH2, on Ru(0001), with a quarter layer of O in hcp hollows (2×2), changing the group R", "Adsorption of tBuNH2 on the metals, nitrides and oxides that meet in selective deposition, changing the surface", "Adsorption of tBuNH2 on Ru(0001), changing how the surface is ended"], "definition": "The energy of the slab with one adsorbate, less those of the relaxed clean slab and the free adsorbate, so that a negative one means binding. It has no zero-point, thermal or spin–orbit term.", "method": "Plane-wave PAW DFT, with a dipole correction and Gaussian smearing of 0.2 eV, extrapolated to none. r²SCAN+rVV10 relaxed the slabs at a cutoff of 570 eV with a shifted 2×2 mesh, and their energies are single points with a shifted 3×3 mesh. rev-vdW-DF2 and vdW-DF2 each relaxed the lowest structure and its references again, with no search of its own (so a looser form may be lower in it) and with the slab scaled to its own lattice, at 510 eV (570 for vdW-DF2). The free adsorbate is in a box, at Γ with 0.01 eV of smearing, relaxed from a conformer that the learned potential OrbMol chose. The DFT code's cutoffs are the middle of a smooth edge, and its single points have its search for lower electronic states. The slab's runs have no spin.", "slab": "The slab was cut from the bulk crystal, with 4 atomic layers. The lowest 2 are held at the bulk's places. Its cell has 64 Ru and 4 O, and one adsorbate on one side, which is 0.99 per nm².", "search": "The learned potential PET-MAD with D3 and another learned potential proposed poses from 240 starts and 48 further moves. DFT took a few steps in 10 trials, and went on to relax 3. The search was for the whole molecule, and didn't look for its reactions, whose products may lie much lower. Starts were put in contact, so a barrier may lie between the gas and a structure here.", "known_errors": "This sort of face wasn't checked against measurements. On others r²SCAN+rVV10 mostly bound small adsorbates too strongly, with mean errors of 23% for atoms, radicals and CO on bare metals, 31% for other molecules there and 41% on bare conducting compounds. Against the RPA on its own structures, on Cu, Ru, Mo and TiN, r²SCAN+rVV10 bound molecules more strongly by 0.42 eV on average (44%, in 38 cases), and atoms and radicals by 0.45 eV (12%, in 17). rev-vdW-DF2 did so by 21% and 13%. In 70 random cases, two searches that were at least as thorough as this one differed by over 0.05 eV in five (by up to 1.2 eV, or about 50%), and in a sixth only one of them found a minimum with the molecule whole. So a lower structure is missed in a few per cent or more. In 25 cases, 1.3 to 2 times the area moved the energy by 0.02 eV on average (1%), and 0.19 at most. On ten metallic faces two more held layers moved CO's and O's energies by 0.06 eV on average (2%), and by 0.13 at most.", "adsorption_energy_eV": {"r²SCAN+rVV10": -1.77, "rev-vdW-DF2": -1.57, "vdW-DF2": -1.26}, "agreement": "The 3 functionals agree on the sign. They span 0.51 eV, or 29% of r²SCAN+rVV10's value.", "log10_of_the_desorption_rate_per_s": {"about": "Only an estimate, which takes the binding energy for the barrier. Its prefactor of 1e16 per second is assumed, and could be off by two or three powers of ten. Each 0.1 eV of error in the energy is about another, and r²SCAN+rVV10 mostly binds too strongly, so the true rate is probably higher, and may lie outside the range. A reaction may come first.", "150 °C": {"r²SCAN+rVV10": -5, "range_over_the_functionals": [-5, 1]}, "300 °C": {"r²SCAN+rVV10": 0, "range_over_the_functionals": [0, 5]}}, "in_r²SCAN+rVV10": {"geometry": {"about": "A bond here is a distance within 0.4 Å of the sum of two covalent radii, or 0.3 Å with H.", "binding": "Its N is bonded to 1 Ru of the surface. It donates 2 hydrogen bonds.", "bonds_to_the_surface": {"adsorbate N (which had bonds to 1 C and 2 H) to surface Ru": {"ang": [2.25], "bond_index_ICOBI": [0.34]}}, "hydrogen_bonds_ang": [{"adsorbate N–H···O": 2.24}, {"adsorbate N–H···O": 2.24}], "height_of_its_lowest_N_over_the_outermost_O_ang": 1.07, "its_most_changed_bonds_free_and_adsorbed_ang": {"C–N": [[1.473, 1.508]]}, "angles_free_and_adsorbed_deg": {"at its bonded N": [[106.1, 109.6, 109.6], [105.4, 106.1, 106.1]]}, "largest_move_in_the_slab_but_for_H_ang": {"Ru": 0.09}, "shortest_distance_to_its_periodic_images_ang": 6.48}, "parts_of_the_energy_eV": {"straining_the_slab": 0.08, "straining_the_adsorbate": 0.09, "between_its_periodic_images_without_the_slab": 0.0, "joining_the_two_in_those_shapes": -1.94}, "rVV10's_term_within_the_whole_eV": -0.51, "bader_charges_e": {"net_on_the_adsorbate's_atoms": 0.16, "at_its_closest_bonds_before_and_after": {"adsorbate N (which had bonds to 1 C and 2 H)": [-1.03, -1.05], "surface Ru": [-0.01, 0.14]}}, "dipole_of_the_free_adsorbate_debye": 1.21, "work_function_clean_and_covered_eV": [5.29, 4.2], "d_band_centre_of_the_clean_site_from_the_fermi_level_eV": {"Ru": -1.64}, "structure": {"about": "In Å, from the slab's nearest atom, with z along the outward normal.", "cell_ang": [[10.788, 0.0, 0.0], [-5.394, 9.343, 0.0], [0.0, 0.0, 28.0]], "adsorbate": ["C -0.48 -4.82 2.37", "C -0.38 -3.30 2.32", "C -1.74 -2.63 2.37", "C 0.49 -2.80 3.48", "N 0.33 -2.89 1.06", "H -1.13 -5.20 1.59", "H 0.50 -5.28 2.26", "H -0.89 -5.13 3.33", "H -2.22 -2.83 3.33", "H -1.64 -1.54 2.25", "H -2.40 -3.00 1.58", "H 1.48 -3.25 3.45", "H 0.03 -3.07 4.44", "H 0.60 -1.72 3.45", "H 0.46 -1.88 1.12", "H 1.27 -3.29 1.12"], "nearest_atoms_of_the_slab": ["O 0.00 0.00 0.00", "O 2.67 -4.64 0.00", "Ru -0.01 -3.09 -1.16", "O -2.73 -4.67 -0.03", "Ru 1.43 -0.79 -1.17", "Ru 2.70 -3.00 -1.18", "Ru -2.72 -3.01 -1.16", "Ru -1.29 -5.49 -1.15", "Ru 1.26 -5.48 -1.16", "Ru -1.44 -0.79 -1.16", "Ru -3.98 -0.80 -1.15", "Ru -0.01 -7.68 -1.15"]}}, "as_the_other_functionals_relaxed_it": {"rev-vdW-DF2": {"lattice_longer_by_percent": 0.5, "bond_from_its_N_to_Ru_ang": 2.26}, "vdW-DF2": {"lattice_longer_by_percent": 3.6, "binding": "Its N is bonded to 1 Ru of the surface.", "bond_from_its_N_to_Ru_ang": 2.38}}, "orbital_levels_from_the_vacuum_eV": {"about": "An empty level within 1.2 eV of the vacuum is left out.", "r²SCAN+rVV10": {"free_adsorbate": {"highest_filled": -5.71}}}, "runs_below": "They are those on the slab with its adsorbate, and any that ran out of memory. The references' had like inputs, and are left out with their warnings. The first steps were stopped after six on purpose, which the DFT code can call a failure.", "run_times": ["relaxations with a learned potential, and not DFT (84 atoms): 41 s on one shared H100.", "search for poses with the learned potential PET-MAD-S 1.6.0 and D3 (84 atoms): 1,274 s on 16 vCPUs (AMD EPYC).", "r²SCAN+rVV10 first steps from several poses in the DFT code, 3 runs (84 atoms): 622 to 1,307 s each on 8 vCPUs (AMD EPYC).", "r²SCAN+rVV10 relaxation, 3 runs (84 atoms): 130 to 791 s each on 8 vCPUs (AMD EPYC).", "r²SCAN+rVV10 single point (84 atoms): 754 s on 8 vCPUs (AMD EPYC).", "rev-vdW-DF2 relaxation (84 atoms): 480 s on 8 vCPUs (AMD EPYC).", "rev-vdW-DF2 single point (84 atoms): 106 s on 8 vCPUs (AMD EPYC).", "vdW-DF2 relaxation (84 atoms): 390 s on 8 vCPUs (AMD EPYC).", "vdW-DF2 single point (84 atoms): 148 s on 8 vCPUs (AMD EPYC)."]}